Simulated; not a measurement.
{"formula": "LiCu2AsS4", "space_group": "I-42m", "property": "lattice thermal conductivity", "of": {"temperature_K": 600}, "method": {"name": "the phonons' Boltzmann equation with three-phonon, four-phonon and isotope scattering, and wave-like tunnelling between branches, on forces from r²SCAN", "program": "The DFT code, phono3py 4.13 and FourPhonon 1.3, with our own scripts for the force constants", "known_error": "In our tests near 300 K, some in PBEsol, crystals that were too anharmonic for this method or had imaginary modes came out at 0.3 to 4 times the measured value."}, "notes": ["The crystal is taken as perfectly ordered, and any mixing of its elements on one kind of site, as in a solid solution, would usually lower the conductivity, and greatly if their masses differ widely.", "Wavevectors q are in the reciprocal axes of the conventional cell.", "The remaining notes are on the crystal's structure and ground state.", "r²SCAN puts Cu's and Ag's filled d levels too high, so such a compound's gap is typically 0.6 to 1.1 eV too narrow, and can close."], "caution": "Some of these results are doubtful; see the notes after them.", "structure": {"cell": {"a": 5.449, "c": 10.134}, "sites": [["Li", "2a", 0, 0, 0], ["Cu", "4d", 0, 0.5, 0.25], ["As", "2b", 0, 0, 0.5], ["S", "8i", 0.2324, 0.2324, 0.3702]], "relaxed_in": "r²SCAN", "starting_structure": "a calculated one from the Alexandria database"}, "values": {"conductivity_W_per_m_K": null}, "ground_state": {"method": "r²SCAN", "program": "dft", "energy_above_hull_meV_per_atom": 12, "magnetic_order": "none"}, "notes_on_the_results": {"notes": ["The conductivity isn't settled, since in displacements as large as thermal motion's at 600 K the cubic forces are 32.4% of the harmonic ones, and we trust force constants of the lattice at rest only up to 30%. The fitted force constants give no imaginary phonon.", "Its phonons' widths are on average 9.0% of their frequencies, where we trust this perturbation theory only up to 8%. The solution itself came to 2.11 W/(m K), as a mean over directions. That and the figures below may be far off, and count as no values. In our tests, crystals that were too anharmonic mostly came out at 0.4 to 0.9 times their measured conductivities, but CuI at 4 times. The force constants were fitted to the forces in 140 randomly displaced supercells, with Born charges found by perturbation theory with r²SCAN.", "By direction, the solution came to 2.05 W/(m K) in the plane of a and b, and 2.24 along c.", "The heat capacity is 2.14 MJ/(m³ K). In displacements as large as classical thermal motion's, the cubic forces are 32% of the harmonic ones. The strongest bonds set that figure, which says little of a loosely held atom. Over all the modes, most of which carry little heat, the phonons' widths are on average 9.0% of their frequencies. Four-phonon collisions make 26% of the scattering of those that carry the heat.", "Half of the heat is carried by phonons below 38 cm⁻¹, and nine tenths below 68, in a spectrum that reaches 394. Half is carried by free paths of over 41 nm, in modes that hold 0.35% of the heat capacity. Half is carried by phonons that are faster than 2.5 km/s, and half by those that live longer than 12 ps. These medians follow whichever modes still carry the heat, so more scattering can raise them.", "By frequency, 15% of the heat is carried below 20 cm⁻¹, and from there, in steps of 10 cm⁻¹, the shares are 21, 18, 16, 14, 7, 2, 1 and 1%, with 5% above 100. By branch, counted from the lowest at each wavevector, the first 6 carry 37, 33, 23, 1, 1 and 1%, and the other 18 together 5%.", "These are the 8 modes with the largest shares of the heat on this mesh of 1,210 wavevectors, each with its number of equivalent wavevectors, its frequency, speed and lifetime, and their joint share: branch 1 at q = (1/11, 0, 0), ×4, 16 cm⁻¹, 2.9 km/s, 80 ps, 5.4%; branch 2 at q = (1/11, 0, 0), ×4, 17 cm⁻¹, 3.1 km/s, 60 ps, 4.6%; branch 3 at q = (1/11, 0, 1/5), ×8, 45 cm⁻¹, 4.8 km/s, 12 ps, 4.4%; branch 3 at q = (1/11, 0, 0), ×4, 26 cm⁻¹, 4.5 km/s, 22 ps, 3.8%; branch 2 at q = (1/11, 0, 1/5), ×8, 28 cm⁻¹, 3.0 km/s, 25 ps, 3.7%; branch 1 at q = (1/11, 0, 1/5), ×8, 18 cm⁻¹, 2.2 km/s, 45 ps, 3.5%; branch 3 at q = (0, 0, 1/5), ×2, 32 cm⁻¹, 4.8 km/s, 26 ps, 3.0%; branch 3 at q = (1/11, 1/11, 1/5), ×8, 54 cm⁻¹, 4.6 km/s, 8.9 ps, 2.6%. The modes nearest Γ also stand for the longer waves that the mesh misses, so their shares, and those of the lowest frequencies, depend on the mesh. The four-phonon rates are sampled at random, so the lifetime and share of a mode that is scattered mostly that way can be far off.", "It would be 33% higher without four-phonon scattering, the same with one isotope of each element, and the same by relaxation times, which treat every collision as resisting the flow. Tunnelling between modes gives 11% of it, or 0.24 W/(m K), which is left out of the shares of the heat above. Our own correction for the longest sound waves, which phono3py's mesh samples poorly, gives 15% of the conductivity. In grains of 100 nm, whose walls scatter every phonon, it is 1.46 W/(m K), or 69% as much. That includes 0.24 W/(m K) of tunnelling, which was calculated again with the walls' scattering added to the modes' widths. Of the heat in those grains, tunnelling aside, half is carried below 45 cm⁻¹ and nine tenths below 82, and the lowest three branches carry 90%. With tunnelling, the conductivity within such a grain is 1.44 W/(m K) along a, 1.44 along b and 1.49 along c. Tunnelling isn't calculated again for the mean values without four-phonon scattering and with one isotope of each element, but is held at 0.24 W/(m K).", "By the fitted force constants, the lowest optical mode at Γ is 82 cm⁻¹, moving the atoms mostly perpendicular to c, with 45% of its kinetic energy on Cu and 39% on S; and the lowest mode of the waves that double the cell, at q = (1/2, 0, 1/2), is 57 cm⁻¹, with 52% of its kinetic energy on Cu, 27% on S and 20% on As. A mode can be low because its atoms are heavy, so these shares needn't show which atom is held most loosely.", "At 600 K its phonons are strongly damped. Heat then also shifts their frequencies, which is left out, and can change the value by a third or more.", "A separate calculation of its harmonic spectrum, by frozen waves, found no imaginary mode at its own wavevectors."]}, "run_times": {"this_property": ["Drawing of randomly displaced supercells: 2 s on 4 vCPUs (Intel Xeon).", "r²SCAN single point, 46 runs: from 5 s (40 atoms, 12 k-points) to 32 s (40 atoms, 24 k-points) on 16 vCPUs, summing to 9.5 min.", "r²SCAN single point, 98 runs: from 15 s (24 atoms, 12 k-points) to 41 s (40 atoms, 9 k-points) on 4 vCPUs (Intel Xeon), summing to 43 min.", "r²SCAN DFPT permittivity and Born charges with their ground state (8 atoms, 147 k-points, 7×7×7 k-mesh for the density and further k-points of its own for the field's response): 22 s on 16 vCPUs (Intel Xeon).", "phono3py and FourPhonon, phonon Boltzmann transport with three-phonon scattering and randomly sampled four-phonon processes, after a fit of force constants to given forces (8 atoms, 1,210 three-phonon q-points): 2.9 min on 16 vCPUs (Intel Xeon).", "Together these used 6.3 vCPU-hours."]}}